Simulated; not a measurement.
{"formula": "La5In2Se2", "space_group": "Cmce", "property": "relaxed structure and formation energy", "method": {"name": "r²SCAN+rVV10", "program": "dft"}, "notes": ["A learned potential took the relaxation's first steps, and DFT finished it. No distortion of lower symmetry was looked for, except any that an order of spins or orbitals brings, so the crystal may be unstable against one.", "The hull is built from a list of measured and predicted phases of these elements, in the same method. Most of those were relaxed by a learned potential and then loosely by DFT, which in a few left the potential's cell as it was.", "The states at the Fermi level are averaged over about 0.1 eV.", "A label such as La1 counts that element's sites, in the structure's order.", "The formation energy is relative to double hcp La, fcc In and trigonal Se.", "Our list of phases has no other structure of this formula, so none was compared."], "structure": {"cell": {"a": 15.685, "b": 8.239, "c": 8.369}, "sites": [["La", "4a", 0, 0, 0], ["La", "16g", 0.1491, 0.1732, 0.338], ["In", "8f", 0, 0.1233, 0.6222], ["Se", "8d", 0.1944, 0, 0]], "relaxed_in": "r²SCAN+rVV10", "before_relaxation": {"source": "a guess, made by putting other elements into a known structure and scaling its cell", "space_group": "Cmce", "cell": {"a": 15.901, "b": 8.311, "c": 8.305}, "sites": [["La", "4a", 0, 0, 0], ["La", "16g", 0.1404, 0.1727, 0.3338], ["In", "8f", 0, 0.1251, 0.6216], ["Se", "8d", 0.1991, 0, 0]]}}, "values": {"formation_energy_eV_per_atom": -1.241, "energy_above_hull_meV_per_atom": 85, "cohesive_energy_eV_per_atom": 4.78, "band_gap_eV": 0.0, "states_at_fermi_level_per_eV_per_atom": 0.84, "unenhanced_sommerfeld_coefficient_mJ_per_K2_per_mol_of_atoms": 1.98, "density_g_per_cm3": 6.65, "volume_Å3_per_atom": 30.04, "magnetic_order": "none", "dimensions_of_bonding": 3, "is_polar": false, "nearest_neighbours_Å": {"In–In": 2.88, "La–Se": 3.05}, "neighbours": {"La1": "2 Se at 3.05 Å, 4 In (2 at 3.27 and 2 at 3.32 Å) and 8 La (4 at 3.82 and 4 at 3.94 Å)", "La2": "3 Se (1 at 3.10, 1 at 3.15 and 1 at 3.25 Å), 3 In (1 at 3.36 and 2 at 3.40 Å) and 4 La (1 at 3.49, 1 at 3.82 and 2 at 3.94 Å)", "In": "1 In at 2.88 Å and 8 La at 3.27 to 3.40 Å", "Se": "7 La at 3.05 to 3.25 Å"}, "lowest_mixture_of_other_formulas": [{"formula": "La5In3", "space_group": "I4/mcm", "share_of_atoms": 0.444, "formation_energy_eV_per_atom": -0.544, "structure_is_by_analogy": true}, {"formula": "LaSe", "space_group": "Fm-3m", "share_of_atoms": 0.444, "formation_energy_eV_per_atom": -2.274, "structure_is_from": "the Materials Project"}, {"formula": "LaIn", "space_group": "I4/mmm", "share_of_atoms": 0.111, "formation_energy_eV_per_atom": -0.664, "structure_is_from": "our own calculations"}], "energy_above_that_mixture_meV_per_atom": 85}, "notes_on_the_results": {"notes": ["Through its 2 Se, La1 shares corners with 12 La (La–Se–La 77 to 141°). Through its 3 Se, La2 shares edges with 2 La, and corners with 14 La (La–Se–La 77 to 155°). That count leaves out In.", "No lower state came from starting with parallel or opposed spins. The first, coarse run had moments, which died in the relaxation."], "on_the_method": {"known_error": "On compounds with a large volume per atom in our tests, it missed measured formation enthalpies by 0.06 eV per atom and volumes by 1.7% on average. Its competing phases and elements may have used any of our builds. Put on one zero, their energies agreed within 0.13 meV per atom in nine of ten, but about one magnetic run in fifty ended in another state."}}, "run_times": {"relaxation_and_ground_state": ["The learned potential PET-MAD, first guess at the structure, which DFT may not use (18 atoms): 8 s on 4 vCPUs (AMD EPYC).", "r²SCAN+rVV10 single point, 16 runs (18 atoms): from 15 s (72 k-points, light settings) to 1.7 min (72 k-points, spin-polarised, light settings) on 16 vCPUs, summing to 11 min.", "r²SCAN+rVV10 relaxation, 2 runs (18 atoms, 90 k-points, spin-polarised, 6 steps): 1.9 to 3.0 min each on 16 vCPUs (Intel Xeon).", "r²SCAN+rVV10 single point with band energies (18 atoms, 90 k-points, bands at 100 k-points): 41 s on 16 vCPUs (Intel Xeon).", "Together these used 4.4 vCPU-hours."]}}